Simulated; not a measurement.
{"material": "amorphous SiO₂/largely crystalline HfO₂ with an oxide layer of 50% La and 50% W, at 10.9×10¹⁴ cations/cm²", "family": "thinner and thicker dipole layers between amorphous silica and largely crystalline hafnia", "design": {"dopant": "W", "codopant": "La", "share": 50, "cations": 12}, "added_cations_1e14_per_cm2": {"La": 5.44, "W": 5.44}, "method": "Learned potentials made this structure. NEP89 quenched the two films, and PET-MAD relaxed them, and then, with every mass set to 25 u, melted the middle of the stack at 5000 K, held it at 3200 K for 4.5 ps, cooled it to 1400 K in 9 ps and then to 100 K, and relaxed it. r²SCAN at 500 eV (PAW, Γ point, dipole correction) then relaxed it for up to 12 steps, towards 0.12 eV/Å. Atoms tagged 0 stayed where the potentials put them, and those tagged 2 moved as one body. The undoped stacks' and crystalline oxides' values were calculated beforehand in the DFT code, with the same PAW files. A threshold shift is the vacuum step of a blank, which is the same stack with a layer of HfO₂, less this stack's. The blank's layer has as many cations as this one. What HSE06 adds to the blank is taken from a blank with eight. No cell was tested for whether bonds still join the silica to the hafnia.", "check_against_measurements": "At this dose the method failed its check. With La, Al and Y, mean shifts from the blank were 0.37 V off, where predicting no shift gives 0.29, though the three came out in the measured order. From the stack with no layer, which wasn't the check's zero, they were 0.20 V off. The measured values were interpolated or scaled from other doses, and the other elements and quantities are unchecked at this one. Measured with La alone, in other stacks: −55 mV for each 10¹⁴/cm² (Suarez-Segovia et al., IEEE Electron Device Letters), and −0.35 V from a cap of unknown dose (Sato et al., VLSI Symposium 2008). No measured shift was compared for W.", "limits": "There is no silicon channel, gate metal or fixed charge, and the layer was put at the interface by hand. The potentials have no explicit long-range electrostatics. PET-MAD's energies favour large dipoles more than r²SCAN's do, so it probably exaggerates differences between layers. The slab's free faces can set its gap. The melt's height is fixed by an assumed volume for each oxide, which the added thickness mostly repeats.", "note": "This is one small glass. Its step scatters from glass to glass by 0.6 to 1.2 V, depending on the layer, so only the mean of many is a prediction. A state's shares are as the DFT code divides it among the atoms, and another division would give other shares.", "zero_of_the_shifts": "The blank only adds HfO₂ to HfO₂, which should shift nothing, yet its vacuum step lies 0.41 ± 0.05 V from that of the stack with no layer, for an unknown cause. So the zero of these shifts is unsure by about that much, and those from the blank were mostly more negative than the measured ones.", "threshold_shift_of_all_cells_V": {"mean": -0.725, "standard_error": 0.071, "cells": 125, "mean_from_the_stack_with_no_layer": -0.318}, "r2SCAN": {"vacuum_step_hafnia_less_silica_eV": -0.295, "slab_gap_eV": 3.042, "highest_filled_state_shares": {"O": 0.96, "Si": 0.0, "Hf": 0.04, "La": 0.0, "W": 0.0}, "lowest_empty_state_shares": {"O": 0.4, "Si": 0.01, "Hf": 0.02, "La": 0.01, "W": 0.56}, "threshold_shift_V": -0.405, "largest_force_left_eV_per_angstrom": 0.272, "dopants": {"La": {"effective_coordination_number": 5.15, "oxygen_bond_angstrom": 2.372, "share_of_its_oxygens_on_Si": 0.21, "share_of_its_oxygens_on_Hf": 0.29}, "W": {"effective_coordination_number": 4.28, "oxygen_bond_angstrom": 1.815, "share_of_its_oxygens_on_Si": 0.11, "share_of_its_oxygens_on_Hf": 0.37}}, "Si_O_Si_bridges": 44, "oxygens_on_one_Si": 8, "O_O_bonds": 0}, "structure_from_the_learned_potentials": {"cell_angstrom": [10.5, 10.5, 32.0], "elements": "O O O O O O Si Si O Si Si O Si Si O O O Si O O O O O Si O Si O O O O O O Si O O Si Si Si O Si O O O O Si O O O Si O O Si Si Si O Si O O O Si O Si O O O Si O O O Si O O O Hf O Hf O O Hf O O O O O Hf Hf O O O O O O Hf O Hf O O O O Hf O O O O O O Hf Hf Hf Hf O O Hf O O O Hf Hf O O O Hf O O O Hf Hf Hf O Hf O O O Hf Hf O O Hf O O O O O Hf La O O O O O W W O O O O La La O O La O O O La O O W O O O O O W O O O W O O O La W", "tags": "010010110101110000001111100001100101110110010101000011100010001111111111211221122212122212112112111122211112121122222122212122222121121112112111111111111111111111111111111111111111111", "positions_angstrom": [[6.141, 8.973, 7.391], [0.824, 2.465, 13.032], [9.391, 1.949, 9.151], [10.166, 5.298, 6.345], [1.057, 7.598, 9.815], [6.963, 2.756, 8.504], [7.778, 1.602, 9.367], [1.705, 10.006, 13.715], [1.742, 6.793, 5.573], [4.643, 8.691, 10.48], [8.683, 5.002, 6.951], [9.757, 2.113, 15.258], [7.85, 2.713, 12.0], [2.517, 7.385, 12.356], [5.403, 3.307, 6.546], [3.148, 7.397, 7.75], [1.824, 9.548, 8.074], [3.17, 6.574, 6.345], [3.683, 3.306, 8.524], [4.172, 9.455, 9.141], [5.349, 9.721, 11.473], [5.5, 0.885, 13.597], [9.858, 5.946, 10.507], [2.299, 3.197, 9.396], [5.544, 7.442, 10.048], [0.199, 6.823, 6.096], [8.494, 9.266, 6.667], [4.538, 7.1, 5.617], [6.724, 8.22, 5.096], [2.549, 2.681, 10.96], [1.565, 4.701, 9.525], [7.877, 6.436, 6.73], [0.592, 8.653, 8.661], [1.362, 1.958, 8.785], [10.077, 9.801, 9.145], [0.163, 0.975, 9.399], [0.964, 6.018, 10.318], [4.574, 7.454, 14.566], [7.638, 0.006, 8.906], [8.656, 4.936, 10.08], [3.497, 6.752, 13.481], [3.407, 5.007, 6.597], [8.854, 4.558, 8.525], [8.8, 3.701, 11.108], [5.357, 8.448, 6.034], [6.847, 3.519, 12.915], [4.016, 9.436, 6.376], [2.502, 0.536, 12.701], [8.147, 7.855, 5.885], [7.968, 3.675, 6.266], [6.979, 1.038, 6.558], [7.304, 10.127, 7.379], [1.679, 1.672, 11.884], [5.66, 5.818, 9.998], [7.235, 1.691, 10.874], [4.506, 4.257, 7.512], [0.11, 7.644, 7.497], [5.345, 5.358, 8.426], [5.729, 6.355, 14.665], [3.329, 9.028, 7.825], [9.567, 7.525, 5.117], [6.842, 2.643, 6.894], [8.806, 1.719, 12.863], [4.987, 8.918, 14.012], [3.323, 8.129, 11.214], [5.875, 9.945, 13.009], [4.833, 5.103, 11.166], [9.106, 7.148, 13.522], [7.262, 5.674, 10.283], [10.116, 1.633, 13.764], [1.677, 6.128, 11.775], [0.613, 0.818, 10.959], [10.331, 3.548, 26.902], [1.845, 9.079, 22.66], [0.171, 0.039, 23.213], [10.329, 10.238, 25.377], [5.08, 9.12, 25.09], [6.821, 5.062, 23.198], [5.052, 6.387, 22.676], [5.079, 6.398, 24.89], [5.08, 3.868, 25.08], [6.828, 3.549, 26.9], [3.382, 7.468, 19.278], [8.579, 9.123, 25.084], [5.11, 1.222, 22.668], [6.83, 4.987, 25.37], [10.332, 6.354, 26.842], [10.327, 1.105, 26.854], [8.628, 9.194, 22.159], [1.579, 9.118, 25.085], [9.989, 5.282, 23.218], [1.449, 3.896, 21.973], [1.579, 7.646, 26.474], [3.57, 7.673, 15.847], [8.368, 3.883, 22.519], [8.58, 3.873, 25.088], [8.949, 0.902, 20.642], [1.185, 6.213, 20.725], [8.761, 4.268, 20.658], [8.818, 7.312, 22.943], [5.087, 1.147, 24.893], [8.58, 6.401, 24.887], [3.327, 8.794, 26.904], [6.748, 10.411, 23.244], [3.388, 5.09, 23.232], [6.732, 7.655, 23.103], [1.482, 7.683, 19.502], [1.58, 2.399, 26.479], [6.618, 8.99, 21.542], [5.079, 7.647, 26.477], [3.235, 10.39, 23.292], [8.402, 10.491, 17.675], [10.332, 4.985, 25.371], [3.33, 6.352, 26.846], [1.584, 6.395, 24.888], [10.328, 8.796, 26.901], [3.33, 10.232, 25.376], [3.428, 3.587, 21.35], [6.829, 6.355, 26.845], [6.83, 8.796, 26.903], [8.581, 1.153, 24.893], [1.396, 1.95, 22.908], [1.582, 3.866, 25.084], [8.529, 6.826, 20.993], [3.331, 3.546, 26.901], [3.331, 4.984, 25.371], [8.579, 7.651, 26.472], [5.081, 2.401, 26.475], [3.332, 1.104, 26.845], [8.672, 0.718, 22.69], [1.576, 1.146, 24.896], [2.46, 9.985, 15.112], [1.418, 6.933, 17.512], [6.83, 10.238, 25.378], [4.881, 6.235, 19.288], [9.855, 2.467, 22.798], [3.084, 7.484, 22.666], [8.58, 2.4, 26.479], [4.653, 5.128, 21.017], [7.155, 2.25, 22.525], [6.834, 1.106, 26.853], [3.44, 2.447, 23.087], [6.813, 5.276, 19.019], [1.495, 5.909, 22.668], [9.256, 8.701, 12.206], [0.32, 7.721, 22.933], [1.514, 8.537, 12.984], [3.832, 3.286, 15.624], [10.185, 8.86, 19.307], [0.129, 0.057, 13.743], [8.366, 2.869, 16.303], [1.892, 8.307, 16.472], [8.223, 4.564, 15.852], [5.743, 7.661, 18.072], [7.188, 8.862, 16.125], [1.821, 1.504, 21.069], [8.468, 6.992, 15.586], [4.942, 4.451, 13.403], [8.286, 7.336, 18.167], [5.576, 7.384, 20.918], [0.33, 3.352, 19.629], [9.862, 5.295, 18.568], [7.391, 9.372, 19.646], [1.433, 3.756, 17.134], [3.401, 0.39, 19.69], [4.687, 2.12, 20.882], [6.777, 2.147, 16.093], [8.424, 5.955, 19.377], [2.06, 9.463, 17.795], [4.165, 5.003, 17.78], [8.822, 2.815, 17.971], [5.437, 10.313, 17.762], [1.893, 9.259, 20.723], [9.45, 10.472, 19.146], [5.038, 10.175, 21.322], [2.714, 3.569, 19.41], [0.351, 8.363, 15.6], [6.754, 9.105, 17.862], [0.295, 1.002, 18.677], [7.416, 9.509, 13.02], [3.545, 1.766, 17.693], [4.621, 0.904, 15.698], [3.145, 3.538, 17.376]]}, "structure_after_r2SCAN": {"cell_angstrom": [10.5, 10.5, 32.0], "elements": "O O O O O O Si Si O Si Si O Si Si O O O Si O O O O O Si O Si O O O O O O Si O O Si Si Si O Si O O O O Si O O O Si O O Si Si Si O Si O O O Si O Si O O O Si O O O Si O O O Hf O Hf O O Hf O O O O O Hf Hf O O O O O O Hf O Hf O O O O Hf O O O O O O Hf Hf Hf Hf O O Hf O O O Hf Hf O O O Hf O O O Hf Hf Hf O Hf O O O Hf Hf O O Hf O O O O O Hf La O O O O O W W O O O O La La O O La O O O La O O W O O O O O W O O O W O O O La W", "tags": "010010110101110000001111100001100101110110010101000011100010001111111111211221122212122212112112111122211112121122222122212122222121121112112111111111111111111111111111111111111111111", "positions_angstrom": [[6.141, 8.973, 7.391], [0.921, 2.451, 13.033], [9.391, 1.949, 9.151], [10.166, 5.298, 6.345], [1.071, 7.577, 9.788], [6.963, 2.756, 8.504], [7.786, 1.593, 9.374], [1.885, 10.006, 13.641], [1.742, 6.793, 5.573], [4.76, 8.649, 10.41], [8.683, 5.002, 6.951], [9.985, 1.985, 15.306], [7.933, 2.65, 12.038], [2.628, 7.346, 12.29], [5.403, 3.307, 6.546], [3.148, 7.397, 7.75], [1.824, 9.548, 8.074], [3.17, 6.574, 6.345], [3.683, 3.306, 8.524], [4.172, 9.455, 9.141], [5.5, 9.642, 11.406], [6.015, 0.614, 13.541], [9.864, 5.923, 10.531], [2.292, 3.189, 9.374], [5.668, 7.433, 9.914], [0.199, 6.823, 6.096], [8.494, 9.266, 6.667], [4.538, 7.1, 5.617], [6.724, 8.22, 5.096], [2.575, 2.706, 10.931], [1.559, 4.699, 9.493], [7.877, 6.436, 6.73], [0.592, 8.653, 8.661], [1.354, 1.958, 8.767], [10.077, 9.801, 9.145], [0.158, 0.964, 9.407], [0.973, 6.008, 10.293], [4.729, 7.295, 14.467], [7.638, 0.006, 8.906], [8.674, 4.878, 10.1], [3.504, 6.712, 13.477], [3.407, 5.007, 6.597], [8.854, 4.558, 8.525], [8.875, 3.654, 11.128], [5.357, 8.448, 6.034], [6.873, 3.442, 12.89], [4.016, 9.436, 6.376], [2.64, 0.557, 12.615], [8.147, 7.855, 5.885], [7.968, 3.675, 6.266], [6.979, 1.038, 6.558], [7.304, 10.127, 7.379], [1.733, 1.671, 11.851], [5.684, 5.81, 9.982], [7.304, 1.66, 10.894], [4.506, 4.257, 7.512], [0.11, 7.644, 7.497], [5.345, 5.358, 8.426], [5.697, 6.056, 14.541], [3.329, 9.028, 7.825], [9.567, 7.525, 5.117], [6.842, 2.643, 6.894], [8.903, 1.707, 12.934], [5.272, 8.698, 13.891], [3.478, 7.995, 11.135], [6.205, 9.675, 12.879], [4.774, 5.158, 11.112], [9.663, 6.464, 14.021], [7.26, 5.558, 10.327], [10.248, 1.57, 13.773], [1.662, 6.154, 11.759], [0.649, 0.84, 10.948], [10.672, 3.354, 26.82], [2.17, 8.908, 22.57], [0.508, -0.164, 23.14], [10.67, 10.045, 25.294], [5.421, 8.927, 25.007], [7.187, 4.882, 23.138], [5.358, 6.27, 22.579], [5.42, 6.205, 24.808], [5.421, 3.675, 24.998], [7.169, 3.356, 26.817], [3.666, 7.198, 19.029], [8.92, 8.93, 25.002], [5.499, 1.06, 22.6], [7.17, 4.794, 25.288], [10.673, 6.161, 26.76], [10.668, 0.912, 26.771], [8.97, 9.006, 22.043], [1.92, 8.925, 25.003], [10.357, 5.077, 23.159], [1.81, 3.701, 21.879], [1.92, 7.453, 26.391], [3.876, 7.638, 15.826], [8.729, 3.69, 22.52], [8.922, 3.68, 25.005], [9.29, 0.736, 20.553], [1.522, 6.035, 20.633], [9.178, 4.03, 20.635], [9.134, 7.161, 22.894], [5.428, 0.954, 24.81], [8.921, 6.207, 24.805], [3.668, 8.601, 26.822], [7.112, 10.226, 23.154], [3.731, 4.908, 23.143], [7.037, 7.501, 22.984], [1.817, 7.511, 19.425], [1.921, 2.206, 26.396], [6.966, 8.827, 21.382], [5.42, 7.454, 26.394], [3.559, 10.194, 23.213], [8.842, 10.26, 17.506], [10.673, 4.792, 25.288], [3.671, 6.158, 26.763], [1.925, 6.202, 24.805], [10.669, 8.602, 26.818], [3.67, 10.039, 25.293], [3.813, 3.447, 21.31], [7.17, 6.162, 26.762], [7.171, 8.603, 26.82], [8.922, 0.96, 24.81], [1.756, 1.773, 22.858], [1.922, 3.673, 25.001], [8.808, 6.551, 21.021], [3.672, 3.352, 26.818], [3.672, 4.791, 25.288], [8.92, 7.457, 26.39], [5.422, 2.208, 26.392], [3.673, 0.91, 26.763], [9.032, 0.522, 22.597], [1.917, 0.953, 24.813], [2.775, 9.916, 14.972], [1.562, 6.961, 17.347], [7.171, 10.045, 25.295], [5.24, 6.077, 19.169], [10.211, 2.275, 22.761], [3.417, 7.303, 22.598], [8.921, 2.207, 26.397], [4.986, 5.006, 20.934], [7.519, 2.075, 22.478], [7.175, 0.912, 26.77], [3.793, 2.263, 23.017], [7.139, 4.994, 19.053], [1.823, 5.725, 22.589], [9.573, 7.982, 12.68], [0.655, 7.531, 22.847], [1.682, 8.558, 12.873], [4.047, 3.104, 15.531], [10.557, 8.727, 19.217], [0.325, 0.03, 13.743], [8.632, 2.651, 16.437], [2.244, 8.362, 16.379], [8.572, 4.369, 16.114], [6.164, 7.365, 17.917], [8.049, 8.245, 16.099], [2.109, 1.241, 21.038], [9.755, 6.502, 16.219], [4.927, 4.324, 13.314], [8.659, 7.073, 18.348], [5.859, 7.269, 20.791], [0.716, 3.098, 19.576], [10.18, 5.041, 18.474], [7.732, 9.215, 19.48], [1.771, 3.569, 17.147], [3.729, 0.322, 19.656], [5.091, 2.002, 20.852], [7.02, 2.013, 16.162], [8.754, 5.602, 19.442], [2.481, 9.467, 17.719], [4.511, 4.75, 17.736], [9.113, 2.475, 18.106], [6.026, 9.918, 17.238], [2.315, 9.031, 20.626], [9.794, 10.325, 19.035], [5.404, 10.043, 21.231], [3.099, 3.228, 19.37], [0.718, 8.452, 15.472], [7.302, 8.727, 17.647], [0.684, 0.819, 18.606], [7.669, 9.068, 12.774], [4.011, 1.554, 17.605], [4.995, 0.721, 15.544], [3.501, 3.307, 17.312]]}, "run_times": ["melt and quench of 2 cells with the learned potential PET-MAD, 64 runs (183 atoms): 2,870 to 6,989 s each on 4 vCPUs (AMD EPYC, Intel Xeon).", "r²SCAN relaxation, 127 runs (183 atoms): 169 to 1,057 s each on 16 vCPUs (AMD EPYC, Intel Xeon).", "HSE06 single point, 3 runs (183 atoms): 567 to 1,254 s each on 16 vCPUs (AMD EPYC, Intel Xeon)."]}